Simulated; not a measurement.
{"defect": "interstitial O", "place": "0.6 Å into the Al₀.₂₅Ga₀.₇₅N from interface 1, the Ga face, (0001), of Al₀.₂₅Ga₀.₇₅N under Al₂O₃", "stack": "Al₂O₃ on Al₀.₂₅Ga₀.₇₅N(0001)", "series": ["interstitial O in a stack of Al₂O₃ on Al₀.₂₅Ga₀.₇₅N(0001), by its depth at interface 1, the Ga face, (0001), of Al₀.₂₅Ga₀.₇₅N under Al₂O₃"], "model": "The clean cell has 285 atoms and is 11.5 × 11.5 Å in the plane. It repeats 13 Å of Al₀.₂₅Ga₀.₇₅N and 11 Å of amorphous Al₂O₃, with no vacuum. The cell is a periodic stack of 13 Å of Al₀.₂₅Ga₀.₇₅N(0001), at GaN's r²SCAN lattice in the plane, and 11 Å of amorphous Al₂O₃, of about 3.2 g/cm³. The alloy's Al atoms lie at random, while its band edges are those of an ordered crystal. The channel's two faces have 12 N–Al, 10 Ga–O, 4 Al–O, 3 N–H and 1 Ga–H bonds. The film has just enough oxygen to close every shell. The learned potentials NEP89 and PET-MAD melted the film and cooled it over about 110 ps, with restraints that kept the faces' chosen bonds, the layers and a small dipole, and hindered its crystallising. It was chosen from several such quenches for a clean gap and a weak field in the channel, in r²SCAN, as Al₂O₃ on GaN(0001), whose elements were then changed. r²SCAN made and undid 24 defects in it, to let it settle, and relaxed its atoms and its period. A real interface has many local structures, and this is only one model. The disorder of so small a cell leaves a built-in field of about 0.6 V/nm in the film, in HSE06, which shifts its levels with depth. The Al₂O₃ has partly ordered, following the crystal, with its O in five planes, so it is no true glass, though its band edges are taken as the glass's.", "method": "Plane-wave PAW DFT in our DFT code, with waves that fade out about a cutoff of 510 eV and end at 561, the one k-point (¼, ¼, ¼) and 0.01 eV of Gaussian smearing. The meta-GGA r²SCAN and the screened hybrid HSE06 each relaxed all the atoms, at a fixed lattice. The learned potential PET-MAD, which knows no charge, relaxed 76 starts near this site and proposed 32 forms. Rough neutral single points, and then the relaxed states' orbitals, suggested which charges could be stable with the Fermi level between about -0.3 and 5.1 eV on HSE06's scale below. No charge past ±4 was tried, nor past ±2 in a cell that differs from the clean one only by an O atom or an added H. r²SCAN relaxed the likeliest forms, and some that were built by rule, with the charge +2, +1, 0, −1 or −2. In each charge that it held, it also relaxed any new form among the lowest two that another learned potential found from those forms and 32 or more distortions. That search had two rounds, whose starts and forms are counted together, repeats included. The second had more and other distortions, and handed up to twice as many forms to r²SCAN. HSE06 relaxed the lowest of them and further starts, with the charge +2, +1, 0, −1 or −2. Each charge's lowest state was then solved again, in every functional, with a free spin and a search for lower electronic states. A charge counts only if it stays at the defect. Its periodic images are removed by this study's own solution of Komsa and Pasquarello's model, with a Gaussian charge and a fitted dipole between layers of calculated permittivity, lined up at the far atoms. As a check, HSE06 relaxed each state again in a cell of twice the area, without that search. A layer's band edges are calculated apart, in the same functional on a k-mesh, and lined up by the potential at its inner atoms. They are the bulk material's, and lack a thin layer's confinement, though a monolayer's are those of the lone sheet. A crystal's have r²SCAN's shift from spin–orbit coupling, which nothing else has, and a glass's lie in the tails of its bands. No energy has vibrations or temperature.", "known_errors": "Against 10 measured levels of dangling bonds at Si and SiC under SiO₂, HSE06 was 0.58 eV off on average (28% of the gap). That failed our check, as it did no better between like cases than predicting no change. On Si its +1/0 levels were on average 0.31 eV too low (28%), and its 0/−1 levels 0.13 eV too high (12%). On SiC those of a C adatom over a second-layer C, which may not be the measured centre, were 2.01 eV too high (62%). On the hollow site, which was tried afterwards, its +1/0 level was 0.43 eV too low (13%), and its 0/−1 level 0.92 eV too high (28%). Against 46 measured levels of main-group defects in bulk crystals, placed in the middle of such stacks' channels, HSE06 gave a value for 43, and was 0.13 eV off on average (7% of the gap). That missed our marks, but beat predicting no change between like cases. Against 24 measured levels of transition metals placed likewise, HSE06 was 0.18 eV off on average (13% of the gap). That passed our check. Against 9 measured levels in insulators, which are less surely assigned, HSE06 gave a value for 7, and was 0.54 eV off on average (8% of the insulator's calculated gap), mostly too low. That missed our marks, but beat predicting no change between like cases. Against 36 measured valence offsets at insulators, HSE06 was 0.73 eV off on average (36% of their size), mostly too low. That missed our marks, but beat predicting no change between like cases. HSE06's isotropic hyperfine couplings were a median of 22% from 9 measured ones. That missed our marks, but beat predicting no change between like cases. This stack's HSE06 barrier for holes from Al₀.₂₅Ga₀.₇₅N into amorphous Al₂O₃, at its (0001) face, is 0.77 eV (77%) under the median of 2 laboratories' measurements. This stack's HSE06 barrier for electrons from Al₀.₂₅Ga₀.₇₅N into amorphous Al₂O₃, at its (0001) face, is 0.64 eV (30%) under one laboratory's measurement. A 4×4 k-mesh moved r²SCAN's formation energies of seven defects by up to 0.03 eV (about 1%) in a stack on Si that is 12 Å wide, and a Si vacancy's by 0.18 eV (about 5%) in one of 11 Å. The search for forms had one round unless the method says two, and it can miss a lower one, above all in a glass. After one round, a harder search put some charge over 0.1 eV lower in r²SCAN in 18 of 70 random defects, by 0.55 eV on average (19% of those formation energies) and up to 1.3. After two, a third round did so in 8 of 50 others, by 0.47 eV on average (23% of those formation energies) and up to 1.0. A state with fewer than two unpaired electrons had our DFT code's light search for lower electronic states, and its standard one lowered none of 180 such states. In 139 defects, VASP's r²SCAN levels on the same structures differed by 0.02 eV on average (0.8% of the first layer's HSE06 gap).", "notes": ["In HSE06's charge +1 and 0 the added atom has displaced one of the stack's own, which leaves O156 as the interstitial. ", "The defect may have further levels in its own layer's wider gap, since a charge whose orbital lies in the bands of Al₀.₂₅Ga₀.₇₅N can't be kept on it here.", "A level within about 1 eV of an edge of amorphous Al₂O₃ may be that of a carrier which the glass traps by itself, beside the defect.", "In charge +1 it lies 2.0 Å into the Al₀.₂₅Ga₀.₇₅N from interface 1, the Ga face, (0001), of Al₀.₂₅Ga₀.₇₅N under Al₂O₃.", "In charge −1 it lies 0.9 Å into the amorphous Al₂O₃ from interface 1, the Ga face, (0001), of Al₀.₂₅Ga₀.₇₅N under Al₂O₃.", "In charge −2 it lies 0.8 Å into the amorphous Al₂O₃ from interface 1, the Ga face, (0001), of Al₀.₂₅Ga₀.₇₅N under Al₂O₃."], "conventions": "Edges, levels and orbitals count from each functional's own valence edge of Al₀.₂₅Ga₀.₇₅N, where that layer comes nearest to the defect. A formation energy has the Fermi level there, and exchanges atoms with O₂ molecules. Atoms keep their numbers in the clean stack. The near atoms' places count from the defect's centre, with z across the layers. Each is at its periodic image nearest that, so a bond may cross the cell's edge. An IAO charge is an atom's charge in our DFT code's intrinsic atomic orbitals. A distortion includes any shift of whole layers against each other, which so small a cell can exaggerate.", "band_edges_eV": {"HSE06": {"Al₀.₂₅Ga₀.₇₅N": {"valence": 0.0, "conduction": 3.71}, "amorphous Al₂O₃": {"valence": -0.3, "conduction": 5.14}}, "HISS": {"Al₀.₂₅Ga₀.₇₅N": {"valence": 0.0, "conduction": 4.6}, "amorphous Al₂O₃": {"valence": -0.52, "conduction": 5.99}}, "TASK": {"Al₀.₂₅Ga₀.₇₅N": {"valence": 0.0, "conduction": 3.67}, "amorphous Al₂O₃": {"valence": -0.15, "conduction": 5.96}}, "r²SCAN": {"Al₀.₂₅Ga₀.₇₅N": {"valence": 0.0, "conduction": 2.89}, "amorphous Al₂O₃": {"valence": -0.04, "conduction": 4.33}}, "G₀W₀ from HSE06, in the bulk crystal, on HSE06's scale, with no like correction to the defect's levels": {"known_error": "G₀W₀'s edges aren't shown to be better than the hybrids'. It has no vertex terms or vibrations, its gap of Si is 1.41 eV, or 26% over the 1.12 measured at room temperature, and a start from r²SCAN made seven crystals' gaps 6 to 15% narrower.", "Al₀.₂₅Ga₀.₇₅N": {"valence": -0.83, "conduction": 3.65}}}, "lowest held charges as the Fermi level rises through the gap of Al₀.₂₅Ga₀.₇₅N": {"HSE06": ["+1", "0", "−2"], "HISS": ["+1", "0", "−2"], "TASK": ["+1", "0", "−2"], "r²SCAN": ["+1", "0", "−2"]}, "charge_transition_levels": [{"charges": "+1/0", "eV": {"HSE06": 0.73, "HISS": 1.15, "TASK": 0.14, "r²SCAN": 0.2}, "against Al₀.₂₅Ga₀.₇₅N": {"in the gap": ["HSE06", "HISS", "TASK", "r²SCAN"]}, "in_HSE06": {"both_charges_can_be_the_lowest": true, "mass_weighted_distortion_angstrom_root_u": 8.9, "note": "The two charges differ in their bonds, so the distortion and any relaxation energy include that rebonding, which may have a barrier.", "from the edges of Al₀.₂₅Ga₀.₇₅N, eV": {"over_valence": 0.73, "under_conduction": 2.99}, "from the edges of amorphous Al₂O₃, eV": {"over_valence": 1.03, "under_conduction": 4.41}, "at the fixed atoms of charge +1": {"vertical_level_eV": 2.39, "relaxation_energy_eV": 1.66}, "eV in a cell of twice the area": 0.66}}, {"charges": "0/−1", "eV": {"HSE06": 2.04, "HISS": 2.71, "TASK": 1.1, "r²SCAN": 1.18}, "against Al₀.₂₅Ga₀.₇₅N": {"in the gap": ["HSE06", "HISS", "TASK", "r²SCAN"]}, "in_HSE06": {"both_charges_can_be_the_lowest": false, "mass_weighted_distortion_angstrom_root_u": 7.1, "note": "The two charges differ in their bonds, so the distortion and any relaxation energy include that rebonding, which may have a barrier.", "from the edges of Al₀.₂₅Ga₀.₇₅N, eV": {"over_valence": 2.04, "under_conduction": 1.67}, "from the edges of amorphous Al₂O₃, eV": {"over_valence": 2.34, "under_conduction": 3.09}, "eV in a cell of twice the area": 2.11}}, {"charges": "0/−2", "eV": {"HSE06": 1.76, "HISS": 2.27, "TASK": 1.08, "r²SCAN": 1.1}, "against Al₀.₂₅Ga₀.₇₅N": {"in the gap": ["HSE06", "HISS", "TASK", "r²SCAN"]}, "in_HSE06": {"both_charges_can_be_the_lowest": true, "mass_weighted_distortion_angstrom_root_u": 10.3, "note": "The two charges differ in their bonds, so the distortion and any relaxation energy include that rebonding, which may have a barrier.", "from the edges of Al₀.₂₅Ga₀.₇₅N, eV": {"over_valence": 1.76, "under_conduction": 1.96}, "from the edges of amorphous Al₂O₃, eV": {"over_valence": 2.06, "under_conduction": 3.38}, "eV in a cell of twice the area": 1.74}}, {"charges": "−1/−2", "eV": {"HSE06": 1.47, "HISS": 1.82, "TASK": 1.07, "r²SCAN": 1.03}, "against Al₀.₂₅Ga₀.₇₅N": {"in the gap": ["HSE06", "HISS", "TASK", "r²SCAN"]}, "in_HSE06": {"both_charges_can_be_the_lowest": false, "mass_weighted_distortion_angstrom_root_u": 7.4, "note": "The two charges differ in their bonds, so the distortion and any relaxation energy include that rebonding, which may have a barrier.", "from the edges of Al₀.₂₅Ga₀.₇₅N, eV": {"over_valence": 1.47, "under_conduction": 2.24}, "from the edges of amorphous Al₂O₃, eV": {"over_valence": 1.77, "under_conduction": 3.67}, "at the fixed atoms of charge −1": {"vertical_level_eV": 4.01, "relaxation_energy_eV": 2.55}, "eV in a cell of twice the area": 1.38}}], "U = E(q+1) + E(q−1) − 2E(q), in eV, by q": {"0": {"HSE06": 1.31, "HISS": 1.57, "TASK": 0.96, "r²SCAN": 0.98}, "−1": {"HSE06": -0.57, "HISS": -0.9, "TASK": -0.04, "r²SCAN": -0.15}}, "charge_states": [{"charge": "+1", "formation_energy_eV": {"HSE06": 0.02, "HISS": -0.64, "r²SCAN": 0.45}, "in_HSE06": {"net_spin_moment_mu_B": 1, "atoms": [{"atom": "O286", "bonds_angstrom": {"Al141": 1.764, "Al214": 1.809, "Al279": 1.861}, "bond_angles_degrees": [113.9, 121.2, 122.2], "iao_charge": -0.87}, {"atom": "N123", "bonds_angstrom": {"O156": 1.357, "Al141": 1.913, "Ga137": 1.967}, "bond_angles_degrees": [106.1, 109.1, 143.0], "iao_charge": -0.25, "iao_charge_in_the_clean_stack": -0.96}, {"atom": "Al108", "bonds_angstrom": {"O156": 1.837, "N96": 1.861, "N93": 1.862, "N92": 1.866}, "bond_angles_degrees": [88.8, 105.2, 105.5, 116.1, 117.4, 117.9], "iao_charge": 1.13, "iao_charge_in_the_clean_stack": 1.08}, {"atom": "Ga138", "bonds_angstrom": {"O153": 1.827, "N133": 1.868, "N124": 1.872, "O156": 1.949}, "bond_angles_degrees": [97.7, 103.1, 105.4, 105.4, 113.9, 127.9], "iao_charge": 0.98, "iao_charge_in_the_clean_stack": 0.91}, {"atom": "Al141", "bonds_angstrom": {"O286": 1.764, "N127": 1.846, "N128": 1.846, "N123": 1.913}, "bond_angles_degrees": [94.9, 107.2, 107.9, 113.7, 115.3, 117.2], "iao_charge": 1.17, "iao_charge_in_the_clean_stack": 1.16}, {"atom": "O156", "bonds_angstrom": {"N123": 1.357, "Al108": 1.837, "Ga138": 1.949}, "bond_angles_degrees": [106.8, 122.6, 130.6], "iao_charge": -0.44, "iao_charge_in_the_clean_stack": -0.87}, {"atom": "Al214", "bonds_angstrom": {"O177": 1.725, "O157": 1.768, "O206": 1.796, "O286": 1.809}, "bond_angles_degrees": [94.9, 98.6, 104.2, 106.4, 111.2, 134.0], "iao_charge": 1.35, "iao_charge_in_the_clean_stack": 1.35}, {"atom": "Al279", "bonds_angstrom": {"O180": 1.804, "O155": 1.849, "O286": 1.861, "O160": 1.871, "O238": 1.967}, "iao_charge": 1.33, "iao_charge_in_the_clean_stack": 1.33}], "new_bonds_angstrom": {"Al108–O156": 1.84, "N123–O156": 1.36, "Ga138–O156": 1.95, "Al141–O286": 1.76, "Al214–O286": 1.81, "Al279–O286": 1.86}, "broken_bonds_angstrom": {"Al108–N123": 2.81, "N123–Ga138": 2.68, "Al141–O156": 2.68, "O156–Al214": 4.61, "O156–Al279": 5.19}, "largest_move_of_a_host_atom_angstrom": {"within 5 Å": 3.75, "beyond": 0.32}, "hirshfeld_spins": {"N123": 0.68, "O156": 0.14}, "hyperfine_couplings_MHz": [{"atom": "N123", "isotope": "N-14", "isotropic": 36.2, "principal_values": [-6.2, -4.3, 119.2]}, {"atom": "O156", "isotope": "O-17", "isotropic": -10.9, "principal_values": [-58.2, 11.5, 14.1]}, {"atom": "Ga138", "isotope": "Ga-69", "isotropic": 29.0, "principal_values": [20.2, 21.0, 45.6]}, {"atom": "Al141", "isotope": "Al-27", "isotropic": -27.6, "principal_values": [-28.9, -27.9, -26.2]}], "localised_orbitals": [{"eV": 2.0, "spin": "down", "filling": 0.0, "share_on_the_near_atoms": 0.72, "largest_shares": {"N123": 0.65, "O156": 0.12}}], "included_correction_for_periodic_images_eV": 0.1, "near_atoms_angstrom": {"O286": [-0.19, -0.08, -0.02], "Al141": [-0.47, -0.29, -1.75], "Al279": [0.62, -1.54, 0.8], "Al214": [-1.06, 1.18, 0.95], "O238": [-0.94, -1.39, 1.99], "O160": [2.24, -1.57, -0.13], "O177": [0.0, 1.95, 2.07], "O157": [-1.24, 2.59, -0.1], "O155": [-0.4, -2.85, -0.03], "N128": [-0.37, 1.38, -2.53], "O161": [1.47, 2.51, -0.15], "N127": [0.54, -1.64, -2.5], "Ga146": [1.37, 2.02, -1.92], "N123": [-2.14, -1.2, -1.97], "Ga145": [2.33, -1.19, -1.96], "O180": [1.62, -1.99, 2.23], "O206": [-2.67, 1.24, 1.75], "Al213": [-1.78, -2.75, 1.16], "O153": [-3.92, 0.08, -0.22], "O156": [-2.87, -0.56, -2.91], "Ga137": [-3.06, -2.9, -1.63], "Ga138": [-4.18, 0.54, -1.97], "N124": [-3.47, 2.21, -2.42], "N96": [-0.88, -0.39, -5.06], "Al108": [-2.64, -0.86, -4.71], "N133": [5.63, -0.16, -2.43], "N92": [-3.08, -2.65, -4.98], "N93": [-3.96, 0.41, -5.05]}}, "change of HSE06's formation energy in a cell of twice the area, eV": 0.02, "higher_forms_without_the_electronic_search": {"r²SCAN": [{"eV_higher": 0.26, "net_spin_moment_mu_B": 1, "new_bonds_angstrom": {"N123–O156": 1.36, "Al141–O286": 1.76, "Al214–O286": 1.83, "Al279–O286": 1.83}, "broken_bonds_angstrom": {"N123–Al141": 2.82, "O156–Al214": 3.3, "O156–Al279": 3.64}}, {"eV_higher": 1.08, "net_spin_moment_mu_B": 1, "new_bonds_angstrom": {"O164–O286": 1.33, "Al189–O286": 1.91, "Al211–O286": 1.94}, "broken_bonds_angstrom": {"O164–Al189": 2.63, "O164–Al211": 2.98, "Al196–O234": 2.61}}]}}, {"charge": "0", "formation_energy_eV": {"HSE06": 0.74, "HISS": 0.5, "r²SCAN": 0.65}, "in_HSE06": {"net_spin_moment_mu_B": 0, "atoms": [{"atom": "O286", "bonds_angstrom": {"Al141": 1.784, "Al279": 1.82, "Al214": 1.824}, "bond_angles_degrees": [113.8, 117.3, 120.6], "iao_charge": -0.87}, {"atom": "N123", "bonds_angstrom": {"O156": 1.447, "Al108": 1.91, "Ga138": 1.92, "Ga137": 1.929}, "bond_angles_degrees": [88.0, 93.0, 110.0, 115.4, 117.5, 129.7], "iao_charge": -0.56, "iao_charge_in_the_clean_stack": -0.96}, {"atom": "Al141", "bonds_angstrom": {"O156": 1.704, "O286": 1.784, "N128": 1.838, "N127": 1.851}, "bond_angles_degrees": [94.0, 108.2, 109.5, 109.8, 112.8, 119.4], "iao_charge": 1.21, "iao_charge_in_the_clean_stack": 1.16}, {"atom": "O156", "bonds_angstrom": {"N123": 1.447, "Al141": 1.704}, "bond_angles_degrees": [123.5], "iao_charge": -0.57, "iao_charge_in_the_clean_stack": -0.87}, {"atom": "Al214", "bonds_angstrom": {"O177": 1.736, "O157": 1.776, "O206": 1.823, "O286": 1.824}, "bond_angles_degrees": [93.4, 97.4, 103.3, 104.4, 106.7, 141.4], "iao_charge": 1.35, "iao_charge_in_the_clean_stack": 1.35}, {"atom": "Al279", "bonds_angstrom": {"O180": 1.799, "O286": 1.82, "O155": 1.843, "O160": 1.863, "O238": 2.012}, "iao_charge": 1.33, "iao_charge_in_the_clean_stack": 1.33}], "new_bonds_angstrom": {"N123–O156": 1.45, "Al141–O286": 1.78, "Al214–O286": 1.82, "Al279–O286": 1.82}, "broken_bonds_angstrom": {"N123–Al141": 2.78, "O156–Al214": 3.16, "O156–Al279": 3.58}, "largest_move_of_a_host_atom_angstrom": {"within 5 Å": 2.14, "beyond": 0.13}, "localised_orbitals": [{"eV": -0.1, "spin": "both", "filling": 1.0, "share_on_the_near_atoms": 0.32, "largest_shares": {"O156": 0.23, "N123": 0.2, "N128": 0.05, "N133": 0.04}}], "included_correction_for_periodic_images_eV": 0.0, "near_atoms_angstrom": {"O286": [0.0, 0.0, 0.0], "Al141": [-0.34, -0.18, -1.74], "Al279": [0.66, -1.51, 0.77], "Al214": [-1.06, 1.14, 0.95], "O238": [-0.97, -1.32, 1.93], "O156": [-1.96, -0.63, -1.5], "O160": [2.29, -1.58, -0.13], "O157": [-1.22, 2.57, -0.1], "O155": [-0.34, -2.83, -0.03], "O177": [-0.02, 1.97, 2.07], "O161": [1.49, 2.55, -0.16], "N128": [-0.28, 1.47, -2.56], "N127": [0.55, -1.6, -2.51], "Ga146": [1.42, 2.07, -1.92], "Ga145": [2.35, -1.19, -1.96], "O180": [1.6, -1.97, 2.24], "Al213": [-1.77, -2.7, 1.07], "O206": [-2.7, 1.24, 1.74], "N123": [-2.85, -1.03, -2.57], "Ga138": [-4.07, 0.34, -1.99], "Ga137": [-3.15, -2.78, -1.82], "Al108": [-2.6, -0.92, -4.46]}}, "change of HSE06's formation energy in a cell of twice the area, eV": -0.05, "higher_forms_without_the_electronic_search": {"r²SCAN": [{"eV_higher": 0.35, "net_spin_moment_mu_B": 0, "new_bonds_angstrom": {"O156–O286": 1.52, "Al214–O286": 2.02, "Al279–O286": 1.87}, "broken_bonds_angstrom": {"O156–Al279": 2.68}}, {"eV_higher": 0.56, "net_spin_moment_mu_B": 0, "new_bonds_angstrom": {"Al189–O286": 1.85, "Al211–O286": 1.97, "O246–O286": 1.48}, "broken_bonds_angstrom": {"Al189–O246": 2.72}}, {"eV_higher": 0.6, "net_spin_moment_mu_B": 0, "new_bonds_angstrom": {"Al108–O156": 1.76, "N123–O156": 1.46, "Ga138–O156": 1.85, "Al141–O286": 1.8, "Al214–O286": 1.81, "Al279–O286": 1.84}, "broken_bonds_angstrom": {"Al108–N123": 2.74, "N123–Ga138": 2.64, "Al141–O156": 2.7, "O156–Al214": 4.63, "O156–Al279": 5.28}}, {"eV_higher": 0.68, "net_spin_moment_mu_B": 0, "new_bonds_angstrom": {"Ga149–O286": 1.87, "O164–O286": 1.48, "Al211–O286": 1.95}, "broken_bonds_angstrom": {"Ga149–O164": 2.85}}, {"eV_higher": 0.72, "net_spin_moment_mu_B": 0, "new_bonds_angstrom": {"O164–O286": 1.47, "Al189–O286": 1.85, "Al211–O286": 1.86}, "broken_bonds_angstrom": {"O164–Al189": 2.55, "O164–Al211": 2.69}}, {"eV_higher": 0.83, "net_spin_moment_mu_B": 0, "new_bonds_angstrom": {"Al141–O286": 1.81, "O156–O157": 1.48, "O156–Al276": 2.19, "Al214–O238": 1.96, "Al214–O286": 1.88, "Al279–O286": 1.81}, "broken_bonds_angstrom": {"Al141–O156": 2.99, "O156–Al279": 4.33, "O157–Al214": 2.67, "Al196–O234": 2.59, "O238–Al279": 2.32}}, {"eV_higher": 1.03, "net_spin_moment_mu_B": 0, "new_bonds_angstrom": {"Ga145–O286": 1.95, "O160–O286": 1.53, "Al279–O286": 1.84}, "broken_bonds_angstrom": {"O160–Al279": 2.44}}, {"eV_higher": 1.39, "net_spin_moment_mu_B": 0, "new_bonds_angstrom": {"Ga145–O286": 2.25, "O164–O286": 1.52, "Al199–O286": 1.99}}, {"eV_higher": 1.81, "net_spin_moment_mu_B": 0, "new_bonds_angstrom": {"Ga146–O286": 1.97, "O161–O286": 1.49, "Al214–O286": 2.14}}]}}, {"charge": "−1", "formation_energy_eV": {"HSE06": 2.79, "HISS": 3.22, "r²SCAN": 1.82}, "in_HSE06": {"net_spin_moment_mu_B": 1, "atoms": [{"atom": "O286", "bonds_angstrom": {"Al279": 1.798, "Al214": 2.008, "Al141": 2.042}, "bond_angles_degrees": [96.3, 111.8, 115.1], "iao_charge": -0.72}, {"atom": "O156", "bonds_angstrom": {"Al214": 1.796, "Al141": 1.8}, "bond_angles_degrees": [114.0], "iao_charge": -0.64, "iao_charge_in_the_clean_stack": -0.87}, {"atom": "Al279", "bonds_angstrom": {"O286": 1.798, "O180": 1.812, "O160": 1.855, "O155": 1.857, "O238": 1.997}, "iao_charge": 1.31, "iao_charge_in_the_clean_stack": 1.33}, {"atom": "Al196", "bonds_angstrom": {"O181": 1.769, "O153": 1.801, "O152": 1.839, "O163": 1.843}, "bond_angles_degrees": [100.5, 102.0, 103.9, 108.5, 118.8, 121.1], "iao_charge": 1.35, "iao_charge_in_the_clean_stack": 1.34}, {"atom": "O234", "bonds_angstrom": {"Al276": 1.737, "Al189": 1.784, "Al209": 1.804}, "bond_angles_degrees": [99.1, 127.0, 131.0], "iao_charge": -0.91, "iao_charge_in_the_clean_stack": -0.89}], "new_bonds_angstrom": {"Al141–O286": 2.04, "Al214–O286": 2.01, "Al279–O286": 1.8}, "broken_bonds_angstrom": {"O156–Al279": 3.02, "Al196–O234": 2.6}, "largest_move_of_a_host_atom_angstrom": {"within 5 Å": 1.38, "beyond": 0.28}, "hirshfeld_spins": {"O156": 0.55, "O286": 0.37}, "hyperfine_couplings_MHz": [{"atom": "O156", "isotope": "O-17", "isotropic": -34.4, "principal_values": [-235.1, 65.3, 66.7]}, {"atom": "O286", "isotope": "O-17", "isotropic": -58.8, "principal_values": [-195.4, 8.9, 10.1]}, {"atom": "Al214", "isotope": "Al-27", "isotropic": -39.7, "principal_values": [-42.1, -40.6, -36.6]}, {"atom": "O153", "isotope": "O-17", "isotropic": -14.0, "principal_values": [-28.3, -6.8, -6.8]}], "localised_orbitals": [{"eV": 3.44, "spin": "down", "filling": 0.0, "share_on_the_near_atoms": 0.91, "largest_shares": {"O156": 0.51, "O286": 0.35}}], "included_correction_for_periodic_images_eV": 0.11, "near_atoms_angstrom": {"O286": [0.25, 0.03, -0.06], "O156": [-1.78, -0.13, -0.25], "Al214": [-1.15, 1.12, 0.87], "Al279": [0.7, -1.5, 0.76], "Al141": [-0.82, -0.31, -1.76], "O238": [-0.89, -1.33, 1.96], "O177": [-0.07, 1.94, 2.04], "O155": [-0.34, -2.81, -0.05], "O160": [2.32, -1.64, -0.14], "N128": [-0.39, 1.38, -2.53], "O157": [-1.24, 2.64, -0.1], "O161": [1.48, 2.56, -0.16], "N127": [0.43, -1.59, -2.49], "Ga146": [1.33, 1.95, -1.88], "Ga145": [2.24, -1.18, -1.95], "Al213": [-1.75, -2.64, 1.05], "O180": [1.65, -1.97, 2.23], "O152": [-3.25, -2.52, 0.09], "O153": [-4.24, 0.09, -0.15], "Al276": [-4.32, 1.51, 0.91], "Al189": [4.18, 0.89, 1.91], "Al196": [-4.59, -1.44, 0.74], "O181": [-4.35, -1.48, 2.49], "O163": [5.29, -1.97, -0.02], "O234": [-5.53, 0.7, 1.87], "Al209": [-5.28, -0.09, 3.47]}}, "change of HSE06's formation energy in a cell of twice the area, eV": 0.02, "higher_forms_without_the_electronic_search": {"r²SCAN": [{"eV_higher": 0.21, "net_spin_moment_mu_B": 1, "new_bonds_angstrom": {"Al141–O286": 1.76, "O156–Al213": 1.72, "O156–Al283": 1.86, "Al214–O238": 1.84, "Al214–O286": 1.86, "Al279–O286": 1.92}, "broken_bonds_angstrom": {"Al141–O156": 4.22, "O156–Al214": 3.14, "Al213–O238": 3.61}}]}}, {"charge": "−2", "formation_energy_eV": {"HSE06": 4.25, "HISS": 5.04, "r²SCAN": 2.85}, "in_HSE06": {"net_spin_moment_mu_B": 0, "atoms": [{"atom": "O286", "bonds_angstrom": {"Al279": 1.762, "Al141": 1.947, "Al214": 2.036}, "bond_angles_degrees": [92.7, 107.2, 111.4], "iao_charge": -0.89}, {"atom": "O156", "bonds_angstrom": {"Al213": 1.765, "Al141": 1.829, "Al214": 1.837}, "bond_angles_degrees": [101.6, 103.7, 104.5], "iao_charge": -0.9, "iao_charge_in_the_clean_stack": -0.87}, {"atom": "Al279", "bonds_angstrom": {"O286": 1.762, "O180": 1.799, "O160": 1.802, "O155": 1.862, "O238": 2.18}, "iao_charge": 1.31, "iao_charge_in_the_clean_stack": 1.33}, {"atom": "Al196", "bonds_angstrom": {"O181": 1.765, "O153": 1.789, "O163": 1.809, "O152": 1.826}, "bond_angles_degrees": [100.3, 101.3, 103.9, 108.2, 118.1, 122.7], "iao_charge": 1.34, "iao_charge_in_the_clean_stack": 1.34}, {"atom": "O234", "bonds_angstrom": {"Al276": 1.741, "Al189": 1.775, "Al209": 1.792}, "bond_angles_degrees": [100.5, 127.8, 130.8], "iao_charge": -0.92, "iao_charge_in_the_clean_stack": -0.89}, {"atom": "O212", "bonds_angstrom": {"Al231": 1.825, "Al230": 1.84, "Al228": 1.954}, "bond_angles_degrees": [92.1, 96.9, 171.1], "iao_charge": -0.92, "iao_charge_in_the_clean_stack": -0.87}, {"atom": "Al213", "bonds_angstrom": {"O152": 1.761, "O156": 1.765, "O155": 1.78, "O238": 1.791}, "bond_angles_degrees": [91.3, 95.1, 100.5, 108.9, 111.2, 145.3], "iao_charge": 1.34, "iao_charge_in_the_clean_stack": 1.33}], "new_bonds_angstrom": {"Al141–O286": 1.95, "O156–Al213": 1.76, "O212–Al228": 1.95, "Al214–O238": 2.18, "Al214–O286": 2.04, "Al279–O286": 1.76}, "broken_bonds_angstrom": {"O156–Al279": 3.19, "Al196–O234": 2.66, "O212–Al213": 3.54}, "largest_move_of_a_host_atom_angstrom": {"within 5 Å": 1.51, "beyond": 0.57}, "included_correction_for_periodic_images_eV": 0.41, "near_atoms_angstrom": {"O286": [0.44, 0.11, -0.17], "Al214": [-1.05, 1.02, 0.87], "Al279": [0.85, -1.37, 0.69], "Al141": [-0.73, -0.27, -1.69], "O156": [-1.9, -0.11, -0.3], "O238": [-0.89, -0.89, 1.91], "Al213": [-1.78, -1.66, 0.55], "O155": [-0.37, -2.55, -0.07], "O177": [-0.04, 1.93, 2.03], "O157": [-1.22, 2.58, -0.09], "N128": [-0.39, 1.4, -2.53], "O160": [2.4, -1.69, -0.17], "Ga146": [1.33, 1.93, -1.82], "N127": [0.46, -1.58, -2.51], "O161": [1.49, 2.64, -0.15], "Ga145": [2.27, -1.17, -1.96], "O180": [1.61, -1.91, 2.23], "O152": [-3.29, -2.42, 0.06], "O153": [-4.41, 0.11, -0.14], "Al276": [-4.32, 1.52, 0.92], "Al189": [4.18, 0.91, 1.9], "Al196": [-4.67, -1.43, 0.73], "O181": [-4.4, -1.46, 2.47], "Al231": [-0.65, -4.16, 3.41], "O212": [-1.97, -4.74, 2.29], "O163": [5.28, -2.02, -0.04], "Al228": [-0.68, -5.56, 1.07], "O234": [-5.53, 0.78, 1.93], "Al209": [-5.29, -0.07, 3.49], "Al230": [-3.49, -5.21, 1.35]}}, "change of HSE06's formation energy in a cell of twice the area, eV": -0.07, "higher_forms_without_the_electronic_search": {"HSE06": [{"eV_higher": 0.13, "net_spin_moment_mu_B": 0, "new_bonds_angstrom": {"Ga138–O156": 1.97, "Al141–O286": 1.89, "Al214–O286": 1.94, "Al279–O286": 1.75}, "broken_bonds_angstrom": {"O156–Al279": 3.68, "Al196–O234": 2.87}}], "r²SCAN": [{"eV_higher": 0.1, "net_spin_moment_mu_B": 0, "new_bonds_angstrom": {"Ga138–O156": 1.97, "Al141–O286": 1.89, "Al214–O286": 1.95, "Al279–O286": 1.75}, "broken_bonds_angstrom": {"O156–Al279": 3.64, "Al196–O234": 2.87}}]}}], "to_add_to_HSE06's_formation_energies_eV": {"with O from amorphous Al₂O₃ that is in equilibrium with the element Al": 5.0}, "HSE06's levels beyond that range, without the electronic search, eV": {"+2/+1": -0.91}, "charges_tried_and_not_held": {"r²SCAN": {"+2": "the charge or a change of bonds went elsewhere in the stack"}}, "agreement_of_the_functionals": {"formation_energies_of_one_sign": "3 of 4"}, "run_times": ["r²SCAN relaxation in our DFT code, 14 runs (285 to 286 atoms): 55 to 1,361 s each on 16 vCPUs (AMD EPYC, Intel Xeon, Intel Xeon 6975P-C, Intel Xeon Platinum 8259CL).", "search of the defect's forms with the learned potential PET-MAD, 2 runs (286 atoms): 361 to 470 s each on 16 vCPUs (Intel Xeon).", "r²SCAN single point with a search for lower states in our DFT code (285 atoms): 111 s on 16 vCPUs (AMD EPYC).", "r²SCAN rough single points on the proposed forms in our DFT code, 7 runs (286 atoms): 82 to 193 s each on 16 vCPUs (AMD EPYC, AMD EPYC 9755, Intel Xeon, Intel Xeon 6975P-C).", "r²SCAN relaxation in our DFT code, 24 runs (285 to 286 atoms): 12 to 24 s each on one H100.", "relaxations with a learned potential, and not DFT, 8 runs (286 atoms): 6 to 29 s each on one shared H100.", "r²SCAN single point with a search for lower states in our DFT code, 5 runs (286 atoms): 12 to 28 s each on one H100.", "HSE06 relaxation in our DFT code (285 atoms): 322 s on 16 vCPUs (AMD EPYC).", "HSE06 single point with a search for lower states in our DFT code (285 atoms): 36 s on one H200.", "HSE06 relaxation in our DFT code, 10 runs (286 to 571 atoms): 15 to 88 s each on one H100.", "HSE06 single point with a search for lower states in our DFT code, 8 runs (286 atoms): 36 to 66 s each on one H100.", "HISS single point with a search for lower states in our DFT code, 4 runs (286 atoms): 50 to 57 s each on one H100.", "HISS single point with a search for lower states in our DFT code (285 atoms): 59 s on one H200.", "TASK single point with a search for lower states in our DFT code, 4 runs (286 atoms): 12 to 16 s each on one H100.", "TASK single point with a search for lower states in our DFT code (285 atoms): 141 s on 16 vCPUs (AMD EPYC).", "HSE06 relaxation in our DFT code (570 atoms): 31 s on one H200."]}